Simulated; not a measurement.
{"formula": "KZnSb", "space_group": "P6_3/mmc", "property": "large polarons", "method": {"name": "r²SCAN+rVV10, by Fröhlich's model and Feynman's solution of it, from the band masses, the Born charges and the vibrations at Γ, with the response to a field in r²SCAN", "program": "dft", "known_error": "In our tests on six simple semiconductors and halides, the electrons' coupling lay within 20% of the value that follows from measurements in five (listed by Devreese, arXiv:cond-mat/0004497) and was half of it in CuCl (whose measured phonon we took from memory), and holes, edges of d or f bands and compounds of Pb, Bi or Po weren't tested."}, "notes": ["Spin–orbit coupling is left out. Where an edge is made of the levels of Sb, other than s levels, it can change that carrier's mass severalfold, and the other values change with the mass.", "Masses are in electron masses, at the polar phonons' energy from each band edge, and α is the Fröhlich coupling. The model leaves out short-range forces, which can trap a carrier whatever its α.", "The remaining notes are on the crystal's structure and ground state.", "Without spin–orbit coupling, a narrow gap in r²SCAN+rVV10 of a compound of Sb, Te, Hg or Tl can be too wide as well as too narrow.", "With spin–orbit coupling a gap in r²SCAN+rVV10 is usually too narrow, so it needn't be nearer the real one than the gap without."], "caution": "Some of these results are doubtful; see the notes after them.", "values": {"electron_frohlich_coupling": 0.294, "electron_polaron_binding_meV": 5.6, "electron_polaron_mass_m_e": 0.091, "hole_frohlich_coupling": 0.511, "hole_polaron_binding_meV": 9.8, "hole_polaron_mass_m_e": 0.36, "mean_longitudinal_polar_phonon_meV": 20}, "structure": {"cell": {"a": 4.507, "c": 10.37}, "sites": [["K", "2a", 0, 0, 0], ["Zn", "2c", "1/3", "2/3", 0.25], ["Sb", "2d", "1/3", "2/3", 0.75]], "relaxed_in": "r²SCAN+rVV10", "starting_structure": "a measured one from the Crystallography Open Database"}, "ground_state": {"method": "r²SCAN+rVV10", "program": "dft", "energy_above_hull_meV_per_atom": 0, "magnetic_order": "none"}, "notes_on_the_results": {"notes": ["ε∞ is 9.40 and ε₀ is 12.4, and 1/ε∞ − 1/ε₀, as a mean over directions, is 0.0289. The longitudinal polar modes that screen most lie between 12 and 28 meV.", "Electrons, at Γ: the conductivity mass is 0.086, and α uses ⟨√m⟩² = 0.11, over 2 bands. Summed over the polar modes, α is 0.29, and with a mean phonon of 19 meV the length √(ħ/2mω) is 43.4 Å. The polaron is bound by 5.6 meV, and its mass is 0.091. With the band's anisotropy, the coupling adds to the polaron's mass, to first order, as α = 0.34 would in a round band. By direction and band, the masses run from about 0.059 to 1.7 or more, so one mass stands for them only roughly.", "Holes, at Γ: the conductivity mass is 0.32, and α uses ⟨√m⟩² = 0.32, over 2 bands. Summed over the polar modes, α is 0.51, and with a mean phonon of 19 meV the length √(ħ/2mω) is 25.0 Å. The polaron is bound by 9.8 meV, and its mass is 0.36. With the band's anisotropy, the coupling adds to the polaron's mass, to first order, as α = 0.60 would in a round band. By direction and band, the masses run from about 0.049 to 3.1 or more, so one mass stands for them only roughly.", "Each band within 0.12 eV of an edge is calculated out to 0.4 Å⁻¹ from it, and interpolated smoothly between the calculated directions. The conductivity mass is from the carriers' mean squared speed in those bands, by Boltzmann's weights. Their kT is set to two fifths of the phonons' energy, so that a parabolic band's current would be carried at that energy.", "For the coupling and the range of masses, a band is taken as a parabola in each direction, which understates α and the polaron's mass where it flattens further out. Where it doesn't reach the phonons' energy, the parabola is fitted where it comes nearest to that, and is rough. In the coupling, a split-off band counts by its Boltzmann factor at 300 K, or is left out if it's over 0.04 eV away and flat in some direction. A polaron's mass is the conductivity mass times the factor that Feynman's whole solution gives for the ellipsoid that best fits its band.", "With so narrow a calculated gap, ε∞ and a light band's mass can be far off, and the polarons' values with them."]}, "run_times": {"this_property": ["r²SCAN+rVV10 finite-difference Γ-point phonons with their ground state (6 atoms, 147 k-points): 26 s on 16 vCPUs (AMD EPYC).", "r²SCAN DFPT permittivity and Born charges with their ground state (6 atoms, 147 k-points, 605-point k-mesh for the density and further k-points of its own for the field's response): 2.3 min on 4 vCPUs (AMD EPYC).", "r²SCAN+rVV10 single point with band energies, 3 runs (6 atoms, 75 k-points): from 6 s (bands at 13 k-points) to 10 s (bands at 42 k-points) on 4 vCPUs (AMD EPYC), summing to 23 s.", "r²SCAN+rVV10 single point with band energies (6 atoms, 75 k-points, bands at 169 k-points): 18 s on 4 vCPUs (Intel Xeon).", "Together these used 19 vCPU-minutes."]}}